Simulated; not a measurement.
{"formula": "ScMg2SnC", "space_group": "P4/mmm", "property": "Bader charges", "method": {"name": "r²SCAN, with Bader's analysis of the density", "program": "our DFT code", "known_error": "In our tests on over 100 crystals, our DFT code's and VASP's mean charges of an element differed by 0.01 e in the median, and by about 0.3 e at most, in perchlorates, where our DFT code's match a calculation with all the electrons."}, "notes": ["A Bader charge is not an oxidation state: in a salt it's usually smaller, and in an alloy it also counts how the atoms share the space.", "Our own script averages the atoms' charges, and gives any maximum of the density on a bond between two like atoms of a non-metal or metalloid to those atoms.", "Electrons between the atoms, as in an electride, count as an atom's unless the density has a maximum there.", "The values leave out spin–orbit coupling."], "structure": {"cell": {"a": 4.428, "c": 4.535}, "sites": [["Sc", "1a", 0, 0, 0], ["Mg", "2e", 0, 0.5, 0.5], ["Sn", "1c", 0.5, 0.5, 0], ["C", "1b", 0, 0, 0.5]], "relaxed_in": "r²SCAN", "starting_structure": "a calculated one from the Alexandria database"}, "values": {"mean_charges_e": {"Sc": 1.59, "Mg": 1.61, "Sn": -2.12, "C": -2.68}, "mean_basin_volumes_Å3": {"Sc": 11.5, "Mg": 6.0, "Sn": 42.7, "C": 22.7}}, "ground_state": {"method": "r²SCAN", "program": "our DFT code", "energy_above_hull_meV_per_atom": 98, "magnetic_order": "none"}, "run_times": {"this_property": ["Our DFT code, r²SCAN single point with Bader charges (5 atoms, 972 k-points): 21 s on 4 vCPUs (Intel Xeon)."]}}